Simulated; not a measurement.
{"formula": "Sr2MgIrO6", "space_group": "I4/m", "property": "effective masses", "method": {"name": "r²SCAN without spin–orbit coupling or phonons, as the bare bands' conductivity masses, averaged over each edge's carriers at 300 K", "program": "The DFT code and BoltzTraP2 26.3.1", "known_error": "We have no test on magnets, whose masses depend strongly on the functional."}, "notes": ["A carrier's mass is the harmonic mean over directions.", "The distance to the next band is the least at one k-point, among the states within 0.1 eV of the edge.", "Spin–orbit coupling on its heavy atoms can change the masses markedly.", "The moments are held in their order, which a real crystal may have lost at 300 K. Another order, even of nearly the same energy, can halve or double a heavy mass.", "Values are capped at 50 mₑ. A heavier mass is only rough, and the interpolation's noise can make it far too light.", "The remaining notes are on the crystal's structure and ground state.", "The magnetic orders were compared without spin–orbit coupling, which is strong on Ir, and can change which is lowest.", "r²SCAN can choose the wrong magnetic order, or give one to a crystal that really has none."], "caution": "Some of these results are doubtful; see the notes after them.", "values": {"electron_mass_mₑ": 0.97, "electron_masses_by_direction_mₑ": {"in the ab plane": 0.65, "along c": 31}, "electron_density_of_states_mass_mₑ": 1.6, "effective_density_of_conduction_states_at_300_K_per_cm3": 5e+19, "distance_to_the_next_conduction_band_of_its_spin_eV": 0.48, "hole_mass_mₑ": 2.6, "hole_masses_by_direction_mₑ": {"in the ab plane": 1.7, "along c": "over 50"}, "hole_density_of_states_mass_mₑ": 4.1, "effective_density_of_valence_states_at_300_K_per_cm3": 2.1e+20, "distance_to_the_next_valence_band_of_its_spin_eV": 0.29}, "structure": {"cell": {"a": 5.554, "c": 7.935}, "sites": [["Sr", "4d", 0, 0.5, 0.25], ["Mg", "2a", 0, 0, 0], ["Ir", "2b", 0, 0, 0.5], ["O", "4e", 0, 0, 0.2575], ["O", "8h", 0.2241, 0.2913, 0]], "relaxed_in": "r²SCAN", "starting_structure": "a calculated one from the Open Quantum Materials Database"}, "ground_state": {"method": "r²SCAN", "program": "dft", "energy_above_hull_meV_per_atom": 0, "magnetic_order": "antiferromagnetic", "kind_of_order_is_decided_in_this_method": false}, "notes_on_the_results": {"notes": ["Holes: 1.74 mₑ in the ab plane and 510 along c, with a harmonic mean of 2.61. Their density-of-states mass, with all bands and valleys, is 4.10 mₑ. At the edge's own wavevector, the next band of its spin lies 0.41 eV lower. Among the states within 0.1 eV of the edge, that vertical distance falls to about 0.29 eV.", "The gap of these bands, 0.36 eV, is well under HSE06's, 1.53, but HSE06 can overstate the gaps of such compounds, so either may be the nearer.", "The real crystal may be a metal, without these band edges.", "The magnetic cell is twice as large as the crystal's primitive cell. That folds the bands, so the next band can be the same one, brought from another wavevector.", "The remaining notes are on the crystal's structure and ground state.", "The crystal's relaxation began in space group R-3 with 10 atoms in the primitive cell, and didn't keep that symmetry, though it ended within 0.03 Å of some that it had lacked.", "The magnetic order is undecided, since the states that were compared may fill their orbitals differently.", "Without a U, the gap in r²SCAN of a compound with moments on an open d shell can be several times too narrow."]}, "run_times": {"this_property": ["r²SCAN single point with band energies, 5 runs (20 atoms, 150 k-points, spin-polarised): from 31 s (bands at 320 k-points) to 42 s (bands at 266 k-points) on 16 vCPUs (AMD EPYC), summing to 3.0 min.", "BoltzTraP2, band interpolation and Boltzmann transport (20 atoms, 10 bands, 632 irreducible k-points): 12 s on 4 vCPUs (AMD EPYC).", "Together these used 50 vCPU-minutes."]}}